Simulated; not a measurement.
{"formula": "La3CrN5", "space_group": "I4/mcm", "property": "spin–orbit splittings at the band edges", "method": {"name": "r²SCAN with spin–orbit coupling", "program": "dft", "known_error": "In our tests on 11 semiconductors with no atom heavier than tellurium, r²SCAN's split-off energies were typically 5% under the measured ones (in Carrier and Wei, arXiv:cond-mat/0403409), while its gaps are usually too narrow, and its spin splittings have had only one test against measurement (Sakano et al., arXiv:1205.3005)."}, "notes": ["The bands, and so the gap, were made self-consistent with spin–orbit coupling, with no atom moved.", "The crystal has an inversion, which with time reversal keeps every level twofold, so no band's spins are split.", "Coordinates of k are in the reciprocal axes of the conventional cell."], "caution": "Some of these results are doubtful; see the notes after them.", "values": {"r²SCAN_gap_without_the_coupling_eV": 0.7, "r²SCAN_gap_with_the_coupling_eV": 0.66, "valence_top_at": "zone-boundary point k = (0, 0, 1)", "conduction_bottom_at": "near k = (0, 0, 0.58)", "valence_spin_splitting_meV": 0, "valence_spin_splitting_coefficient_α_eV_Å": 0, "conduction_spin_splitting_meV": 0, "conduction_spin_splitting_coefficient_α_eV_Å": 0}, "structure": {"cell": {"a": 6.866, "c": 11.27}, "sites": [["La", "4a", 0, 0, 0.25], ["La", "8h", 0.1749, 0.6749, 0], ["Cr", "4b", 0, 0.5, 0.25], ["N", "4c", 0, 0, 0], ["N", "16l", 0.1412, 0.6412, 0.3428]], "relaxed_in": "r²SCAN", "starting_structure": "a calculated one from the Alexandria database"}, "ground_state": {"method": "r²SCAN", "program": "dft", "energy_above_hull_meV_per_atom": 0, "magnetic_order": "none"}, "notes_on_the_results": {"notes": ["Without the coupling, the valence edge at the zone-boundary point k = (0, 0, 1) has three levels within 193 meV. With it, the second pair of levels there lies 58 meV lower than the first, and the third 223 meV lower. The closest fit to one threefold level has a split-off energy of 75 meV, with the reverse of the coupling's sign in p orbitals. That doesn't count as a value, since unrelated levels can fit an energy so far under their spread by chance.", "Without the coupling, the conduction edge isn't a threefold level that lies clear of the other bands, so it gets no split-off energy.", "The remaining notes are on the crystal's structure and ground state.", "At its size, the gap in r²SCAN is typically 20 to 40% too narrow, by our tests, and can be under half the real one."]}, "run_times": {"this_property": ["r²SCAN+SOC single point with band energies (18 atoms, 75 k-points, with a search for the band edges over many further k-points): 21 s on 16 vCPUs (AMD EPYC)."]}}